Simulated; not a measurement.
{"formula": "BaPd2As2", "space_group": "I4/mmm", "property": "relaxed structure and ground state", "method": {"name": "r²SCAN+D4", "program": "dft", "in_general": "The crystal is relaxed with density functional theory in a plane-wave PAW code, using r²SCAN+D4, with spin. That is r²SCAN, a meta-GGA functional, with the D4 correction for dispersion forces. DFT starts from a learned potential's guess (PET-MAD or PET-OMat) where that lies near the starting structure, and from the starting structure too where the guess goes far. A few collinear magnetic orders are tried wherever a moment survives, and the relaxation keeps the starting symmetry unless such an order lowers it. All this is at 0 K, for perfectly ordered crystals, without zero-point energy, spin–orbit coupling or a Hubbard U. D4 adds an attraction between pairs of atoms, whose strength goes by their elements, their numbers of neighbours and their estimated charges, and a term for triples. For many elements the pairs' strength can change abruptly with the number of neighbours, which put steps of up to 40 meV per atom in the energies of their measured crystals as we scaled the cells. Such steps turned up with Be, Na, Mg, K, Ca, Cr, Mn, Fe, Co, Ni, Rb, Sr, Tc, Ru, Pd, In, Sn, Cs, Ba, Eu, Re, Os, Tl and Pb, though seldom with some of them. Smaller ones, of up to about 7 meV per atom, also turned up with some of the other elements, most often Mo and W."}, "notes": ["The dispersion term of r²SCAN+D4 can change abruptly with an atom's number of neighbours. As we scaled measured crystals' cells, this put steps of up to 23 meV per atom in the energies of some with Pd, and of up to 10 meV per atom in the energies of some with Ba. We didn't check this crystal or its elements' references for such a step. One could make its cell and energy wrong."], "values": {"volume_Å3_per_atom": 21.02, "density_g_per_cm3": 7.9, "formation_energy_eV_per_atom": -0.831, "band_gap_eV": 0.0, "magnetic_order": "none"}, "structure": {"cell": {"a": 4.493, "c": 10.413}, "sites": [["Ba", "2a", 0, 0, 0], ["Pd", "4d", 0, 0.5, 0.25], ["As", "4e", 0, 0, 0.3707]], "relaxed_in": "r²SCAN+D4", "starting_structure": "a calculated one from the Materials Project", "before_relaxation": {"space_group": "I4/mmm", "cell": {"a": 4.531, "c": 10.696}, "sites": [["Ba", "2a", 0, 0, 0], ["Pd", "4d", 0, 0.5, 0.25], ["As", "4e", 0, 0, 0.3681]]}}, "notes_on_the_results": {"notes": ["Relaxed BaPd₂As₂: space group I4/mmm, 5 atoms in the primitive cell, 21.02 Å³ per atom, 7.90 g/cm³", "Neighbours: Ba has 8 Pd at 3.44 Å and 8 As at 3.45 Å [2 more As at 3.86 Å]. Pd has 4 As at 2.57 Å, 4 Pd at 3.18 Å and 4 Ba at 3.44 Å [PdAs₄ tetrahedron, angles 104 to 122°]. As has 4 Pd at 2.57 Å, 1 As at 2.69 Å and 4 Ba at 3.45 Å.", "Formation energy: −0.831 eV per atom, from bcc Ba (space group Im-3m), fcc Pd (space group Fm-3m, ferromagnetic in r²SCAN+D4, unlike the real metal; the moments lower it by about 10 meV per atom) and grey As (space group R-3m).", "Magnetism: no moments. No lower state came from starting with parallel spins.", "Band gap (r²SCAN+D4): none, so it is a metal. The density of states at the Fermi level, averaged over about 0.1 eV, is 0.42 per eV per atom."]}, "run_times": {"this_calculation": ["The learned potential PET-MAD, first guess at the structure, which DFT may not use (5 atoms): 16 s on 4 vCPUs (Intel Xeon).", "r²SCAN+D4 single point, 5 runs (5 atoms): from 6 s (75 k-points, spin-polarised) to 12 s (288 k-points, spin-polarised, light settings) on 4 vCPUs, summing to 45 s.", "r²SCAN+D4 relaxation (5 atoms, 400 k-points, 5 steps): 15 s on 4 vCPUs (Intel Xeon).", "r²SCAN+D4 single point with band energies (5 atoms, 432 k-points, bands at 199 k-points): 42 s on 4 vCPUs (Intel Xeon).", "Together these used 7.9 vCPU-minutes."]}}